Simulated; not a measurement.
{"formula": "C10H8N4O2", "space_group": "P2_1/c", "property": "relaxed structure and formation energy", "method": {"name": "r²SCAN+rVV10", "program": "dft", "known_error": "On molecular and organic crystals with hydrogen in our tests, none with a Hubbard U, it put 14 formation energies 0.1 eV per atom below their measured enthalpies, and made volumes 5% too small, on average. Its competing phases and elements may have used any of our builds. Put on one zero, their energies agreed within 0.13 meV per atom in nine of ten, but about one magnetic run in fifty ended in another state."}, "notes": ["The hull is built from a list of measured and predicted phases of these elements, in the same method. Most of those were relaxed by a learned potential and then loosely by DFT, which in a few left the potential's cell as it was.", "The formation energy leaves out zero-point energy, which matters with so much hydrogen.", "The cohesive energy is relative to free atoms, and not to free molecules.", "An organic compound can lie far above the hull and still keep, since its bonds change only over high barriers.", "The groups are judged by their atoms' distances, and leave out bonds to metals.", "A label such as C1 counts that element's sites, in the structure's order.", "The formation energy is relative to graphite, H₂ molecules, O₂ molecules and N₂ molecules.", "Our list of phases has no other structure of this formula, so none was compared."], "caution": "Some of these results are doubtful; see the notes after them.", "structure": {"cell": {"a": 4.758, "b": 16.393, "c": 6.384, "beta": 107.5}, "sites": [["C", "4e", 0.0231, 0.0832, 0.4509], ["C", "4e", 0.1285, 0.5567, 0.889], ["C", "4e", 0.1463, 0.0275, 0.3455], ["C", "4e", 0.1756, 0.1963, 0.2812], ["C", "4e", 0.3817, 0.6019, 0.6569], ["H", "4e", 0.081, 0.1721, 0.1161], ["H", "4e", 0.1404, 0.2384, 0.783], ["H", "4e", 0.2568, 0.0462, 0.2272], ["H", "4e", 0.4095, 0.1813, 0.3415], ["O", "4e", 0.0248, 0.1628, 0.4262], ["N", "4e", 0.2391, 0.6158, 0.799], ["N", "4e", 0.486, 0.0993, 0.9704]], "relaxed_in": "r²SCAN+rVV10", "before_relaxation": {"source": "a measured one from the Crystallography Open Database", "space_group": "P2_1/c", "cell": {"a": 4.716, "b": 16.583, "c": 6.709, "beta": 104.84}, "sites": [["C", "4e", 0.0281, 0.0824, 0.4506], ["C", "4e", 0.1252, 0.5579, 0.8921], ["C", "4e", 0.1479, 0.0265, 0.3481], ["C", "4e", 0.1826, 0.1943, 0.2805], ["C", "4e", 0.3782, 0.601, 0.661], ["H", "4e", 0.0979, 0.1724, 0.1477], ["H", "4e", 0.1633, 0.2487, 0.7754], ["H", "4e", 0.2556, 0.0385, 0.2472], ["H", "4e", 0.3845, 0.1803, 0.3225], ["O", "4e", 0.0337, 0.1621, 0.4262], ["N", "4e", 0.234, 0.6166, 0.8037], ["N", "4e", 0.4918, 0.0959, 0.962]]}}, "values": {"formation_energy_eV_per_atom": -0.009, "energy_above_hull_meV_per_atom": 374, "cohesive_energy_eV_per_atom": 5.04, "band_gap_eV": 1.6, "gap_is_direct": false, "least_direct_gap_eV": 1.62, "density_g_per_cm3": 1.51, "volume_Å3_per_atom": 9.89, "magnetic_order": "none", "covalent_groups_of_non_metals_per_formula_unit": {"C10H8N4O2": 1}, "dimensions_of_bonding": 0, "is_polar": false, "nearest_neighbours_Å": {"C–H": 1.08, "C–N": 1.17, "C–O": 1.31}, "neighbours": {"C1": "1 O at 1.31 Å and 2 C at 1.37 and 1.48 Å", "C2": "1 N at 1.31 Å and 2 C at 1.42 and 1.48 Å", "C3": "1 H at 1.09 Å and 2 C at 1.37 and 1.42 Å (C–C–C 120°)", "C4": "3 H (1 at 1.08 and 2 at 1.09 Å) and 1 O at 1.44 Å", "C5": "2 N at 1.17 and 1.31 Å (172° apart)", "H1, H2, H3 and H4": "1 C at 1.08 to 1.09 Å", "O": "2 C at 1.31 and 1.44 Å (119° apart)", "N1": "2 C at 1.31 Å (122° apart)", "N2": "1 C at 1.17 Å"}, "lowest_mixture_of_other_formulas": [{"formula": "NH4CH2O2N", "space_group": "Ibam", "share_of_atoms": 0.458, "formation_energy_eV_per_atom": -0.731, "structure_is_from": "the Materials Project"}, {"formula": "C", "share_of_atoms": 0.333}, {"formula": "C3H6N6", "space_group": "P2_1/c", "share_of_atoms": 0.208, "formation_energy_eV_per_atom": -0.23}], "energy_above_that_mixture_meV_per_atom": 374}, "measured": ["Measured at 224 K: a = 4.716 Å, b = 16.583 Å, c = 6.709 Å and β = 104.84° (Sugiura et al., Journal of Materials Chemistry, 2001; COD 7204088). The relaxed volume is 6.4% smaller. In the measured cell, the relaxed fractional coordinates put every atom but H within 0.09 Å of its measured place, and every H within 0.22 Å. A measured place of H is often rough, above all where it was found with X-rays, which hardly see H and put it too near the atom that it is bonded to.", "Measured: volume 10.57 Å³/atom (224 K, diffraction)."], "notes_on_the_results": {"notes": ["DFT reaches this structure both by itself and after a learned potential has taken the relaxation's first steps. No distortion of lower symmetry was looked for, except any that an order of spins or orbitals brings, so the crystal may be unstable against one.", "Its volume ends 6% smaller than in the measured structure from which it began. The calculation leaves out thermal and zero-point expansion.", "The strongest bonds, judged by their lengths, form separate C₁₀H₈O₂N₄ groups, and the shortest contact between those is H–N at 2.39 Å. Between atoms other than H it is C–O at 3.16 Å.", "No moments survive from a start with parallel spins.", "The band gap is indirect, from a point near k = (0.42, 0.08, −0.62) to the zone-boundary point k = (0, 0.5, 0.5). The least direct gap lies at a point near k = (0.39, 0, −0.64). Here k is in the reciprocal axes of the conventional cell.", "In our tests on crystals of molecules, so narrow a gap in r²SCAN+rVV10 was typically 25 to 40% narrower than HSE06's, which may itself be too narrow."]}, "run_times": {"relaxation_and_ground_state": ["The learned potential PET-MAD, first guess at the structure, which DFT may not use (48 atoms): 23 s on 4 vCPUs (AMD EPYC).", "r²SCAN+rVV10 single point, 2 runs (48 atoms, 20 k-points, spin-polarised): 18 to 20 s each on 16 vCPUs (Intel Xeon).", "r²SCAN+rVV10 relaxation, 5 runs (48 atoms): from 5 s (20 k-points, 2 steps) to 33 s (20 k-points, 13 steps) on 16 vCPUs, summing to 1.9 min.", "r²SCAN+rVV10 single point with band energies, 3 runs (48 atoms, 20 k-points): from 9 s (bands at 17 k-points) to 36 s (bands at 62 k-points) on 16 vCPUs (Intel Xeon), summing to 56 s.", "Together these used 57 vCPU-minutes."]}}